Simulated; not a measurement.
{"formula": "BaIF", "space_group": "P4/nmm", "property": "lattice thermal conductivity", "of": {"temperature_K": 300}, "method": {"name": "the phonons' Boltzmann equation with three-phonon, four-phonon and isotope scattering, and wave-like tunnelling between branches, on forces from r²SCAN+rVV10", "program": "The DFT code, phono3py 4.13 and FourPhonon 1.3, with our own scripts for the force constants", "known_error": "In our test of r²SCAN near 300 K on 44 crystals that are bonded in three dimensions, it lay typically 13% above single crystals' measured values and 50% above polycrystals', and one in ten was off by a factor of 2."}, "notes": ["The conductivity is a mean over directions, for the perfect lattice as it is at 0 K, whether or not that survives to this temperature.", "The force constants were fitted to the forces in 108 randomly displaced supercells, with Born charges found by perturbation theory with r²SCAN.", "The strongest bonds set the cubic forces' share, which says little of a loosely held atom.", "The carriers' medians are weighted by the heat that each mode carries, and that of the free path needn't be the product of the other two. These medians follow whichever modes still carry the heat, so more scattering can raise them.", "Branches are counted from the lowest at each wavevector.", "The phonons' mesh has 2,025 wavevectors, and a listed mode's share of the heat is that of all its equivalent wavevectors together. The modes nearest Γ also stand for the longer waves that the mesh misses, so their shares, and those of the lowest frequencies, depend on the mesh.", "Tunnelling between branches is in the conductivity, and is left out of the shares of the heat and of the medians.", "Wavevectors q are in the reciprocal axes of the conventional cell.", "The values leave out spin–orbit coupling.", "The remaining notes are on the crystal's structure and ground state.", "The gap of a halide in r²SCAN+rVV10 is typically 25 to 35% too narrow, by our tests.", "With spin–orbit coupling a gap in r²SCAN+rVV10 is usually too narrow, so it needn't be nearer the real one than the gap without."], "values": {"conductivity_W_per_m_K": 2.2, "conductivity_by_axis_W_per_m_K": {"a": 2.6, "b": 2.6, "c": 1.4}, "isotopically_pure_conductivity_W_per_m_K": 2.2, "conductivity_in_100_nm_grains_W_per_m_K": 1.8, "conductivity_by_axis_within_one_100_nm_grain_W_per_m_K": {"a": 2.1, "b": 2.1, "c": 1.2}, "frequency_below_which_heat_is_carried_in_100_nm_grains_cm-1": {"50%": 60, "90%": 95}, "percent_of_heat_by_the_lowest_three_branches_in_100_nm_grains": 52, "lattice_thermal_diffusivity_mm2_per_s": 1.6, "isochoric_heat_capacity_MJ_per_m3_K": 1.4, "heat_carriers": {"median_free_path_nm": 10, "median_speed_km_per_s": 1.6, "median_lifetime_ps": 6.8, "percent_of_heat_capacity_that_carries_half_the_heat": 4.9}, "frequency_below_which_heat_is_carried_cm-1": {"50%": 51, "90%": 91}, "percent_of_heat_by_frequency_cm-1": {"0 to 20": 15, "20 to 40": 24, "40 to 60": 19, "60 to 80": 25, "80 to 100": 11, "100 to 120": 2, "over 120": 5}, "percent_of_heat_by_branch": {"1": 19, "2": 18, "3": 22, "4": 6, "5": 10, "6": 8, "7 to 18": 18}, "modes_that_carry_the_most_heat": [{"branch": 3, "at": "q = (1/15, 0, 0)", "equivalent_wavevectors": 4, "frequency_cm-1": 16, "speed_km_per_s": 3.4, "lifetime_ps": 110, "percent_of_heat": 5.2}, {"branch": 3, "at": "q = (1/15, 0, 1/9)", "equivalent_wavevectors": 8, "frequency_cm-1": 22, "speed_km_per_s": 3.3, "lifetime_ps": 21, "percent_of_heat": 1.6}, {"branch": 1, "at": "q = (1/15, 1/15, 0)", "equivalent_wavevectors": 4, "frequency_cm-1": 12, "speed_km_per_s": 1.8, "lifetime_ps": 100, "percent_of_heat": 1.2}, {"branch": 2, "at": "q = (1/15, 1/15, 1/9)", "equivalent_wavevectors": 8, "frequency_cm-1": 15, "speed_km_per_s": 1.9, "lifetime_ps": 42, "percent_of_heat": 1.0}, {"branch": 1, "at": "q = (1/15, 0, 0)", "equivalent_wavevectors": 4, "frequency_cm-1": 10, "speed_km_per_s": 2.0, "lifetime_ps": 55, "percent_of_heat": 1.0}, {"branch": 3, "at": "q = (1/15, 1/15, 1/9)", "equivalent_wavevectors": 8, "frequency_cm-1": 29, "speed_km_per_s": 3.4, "lifetime_ps": 13, "percent_of_heat": 0.9}, {"branch": 2, "at": "q = (1/15, 0, 0)", "equivalent_wavevectors": 4, "frequency_cm-1": 11, "speed_km_per_s": 2.2, "lifetime_ps": 44, "percent_of_heat": 0.9}, {"branch": 3, "at": "q = (2/15, 1/15, 1/9)", "equivalent_wavevectors": 16, "frequency_cm-1": 40, "speed_km_per_s": 3.1, "lifetime_ps": 8.3, "percent_of_heat": 0.9}], "heat_capacity_weighted_anharmonic_linewidth_percent_of_frequency": 2.8, "cubic_forces_at_classical_thermal_displacements_percent_of_harmonic": 20, "four_phonon_percent_of_heat_carrying_phonons_scattering": 15, "tunnelling_percent_of_conductivity": 5}, "structure": {"origin_choice": 2, "cell": {"a": 4.656, "c": 7.885}, "sites": [["Ba", "2c", 0.25, 0.25, 0.1692], ["I", "2c", 0.25, 0.25, 0.6528], ["F", "2a", 0.75, 0.25, 0]], "relaxed_in": "r²SCAN+rVV10", "starting_structure": "a measured one from the Crystallography Open Database"}, "ground_state": {"method": "r²SCAN+rVV10", "program": "dft", "energy_above_hull_meV_per_atom": 0, "magnetic_order": "none"}, "notes_on_the_results": {"notes": ["The conductivity would be 20% higher without four-phonon scattering, and 2% lower in the relaxation-time approximation.", "Our own correction for the longest sound waves, which phono3py's mesh samples poorly, gives 6% of the conductivity.", "The grains' walls are taken to scatter every phonon. The conductivity in grains includes 0.10 W/(m K) of tunnelling, which was calculated again with the walls' scattering added to the modes' widths. The values by axis within one grain include tunnelling.", "Tunnelling isn't calculated again for the mean values without four-phonon scattering and with one isotope of each element, but is held at 0.10 W/(m K).", "By the fitted force constants, the lowest optical mode at Γ is 69 cm⁻¹, moving the atoms mostly perpendicular to c, with 66% of its kinetic energy on I and 34% on Ba; and the lowest mode of the waves that double the cell, at Z, is 34 cm⁻¹, moving the atoms mostly perpendicular to c, with 63% of its kinetic energy on Ba and 29% on I. Under 40 cm⁻¹ the fit can be off by tens of cm⁻¹, and can hide a weak instability. A mode can be low because its atoms are heavy, so these shares needn't show which atom is held most loosely.", "A separate calculation of its harmonic spectrum, by frozen waves, found no imaginary mode at its own wavevectors."]}, "run_times": {"this_property": ["Drawing of randomly displaced supercells: 1 s on 4 vCPUs (AMD EPYC).", "r²SCAN+rVV10 single point, 88 runs: from 7 s (18 atoms, 6 k-points) to 27 s (30 atoms, 6 k-points) on 4 vCPUs (AMD EPYC), summing to 21 min.", "r²SCAN+rVV10 single point, 24 runs (30 atoms): from 7 s to 10 s (both of those: 2×2×2 k-mesh) on 16 vCPUs (AMD EPYC), summing to 3.5 min.", "r²SCAN DFPT permittivity and Born charges with their ground state (6 atoms, 75 k-points, further k-points of its own for the field's response): 19 s on 4 vCPUs (AMD EPYC).", "phono3py and FourPhonon, phonon Boltzmann transport with three-phonon scattering and randomly sampled four-phonon processes, after a fit of force constants to given forces (6 atoms, 2,025 three-phonon q-points): 3.2 min on 16 vCPUs (Intel Xeon).", "Together these used 3.2 vCPU-hours."]}}